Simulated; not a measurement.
{"formula": "Zr7P4", "space_group": "C2/m", "property": "relaxed structure and formation energy", "method": {"name": "r²SCAN", "program": "dft", "known_error": "On compounds other than oxides and halides in our tests, it missed measured formation enthalpies by 0.06 eV per atom and volumes by 1.6% on average. Its competing phases and elements may have used any of our builds. Put on one zero, their energies agreed within 0.13 meV per atom in nine of ten, but about one magnetic run in fifty ended in another state."}, "notes": ["A learned potential took the relaxation's first steps, and DFT finished it. No distortion of lower symmetry was looked for, except any that an order of spins or orbitals brings, so the crystal may be unstable against one.", "The hull is built from a list of measured and predicted phases of these elements, in the same method. Most of those were relaxed by a learned potential and then loosely by DFT, which in a few left the potential's cell as it was.", "In our tests the cohesive energies of 22 transition metals missed by 0.4 eV per atom on average, and a compound carries its elements' errors in proportion.", "The states at the Fermi level are averaged over about 0.1 eV.", "A label such as Zr1 counts that element's sites, in the structure's order.", "The formation energy is relative to ω-Zr (lower in r²SCAN than its usual form) and black P (measured enthalpies usually start from red P or else from white P, which lies higher)."], "structure": {"cell": {"a": 15.841, "b": 3.627, "c": 14.821, "beta": 104.94}, "sites": [["Zr", "2a", 0, 0, 0], ["Zr", "2d", 0, 0.5, 0.5], ["Zr", "4i", 0.0042, 0, 0.6669], ["Zr", "4i", 0.1767, 0, 0.5421], ["Zr", "4i", 0.1951, 0, 0.3102], ["Zr", "4i", 0.2046, 0, 0.7964], ["Zr", "4i", 0.3402, 0, 0.03], ["Zr", "4i", 0.4315, 0, 0.8334], ["P", "4i", 0.0628, 0, 0.8526], ["P", "4i", 0.1777, 0, 0.1112], ["P", "4i", 0.3693, 0, 0.3406], ["P", "4i", 0.3741, 0, 0.6008]], "relaxed_in": "r²SCAN", "before_relaxation": {"source": "a calculated one from the Materials Project", "space_group": "C2/m", "cell": {"a": 15.83, "b": 3.626, "c": 14.831, "beta": 104.92}, "sites": [["Zr", "2a", 0, 0, 0], ["Zr", "2d", 0, 0.5, 0.5], ["Zr", "4i", 0.0042, 0, 0.6669], ["Zr", "4i", 0.1768, 0, 0.5423], ["Zr", "4i", 0.1949, 0, 0.3101], ["Zr", "4i", 0.2045, 0, 0.7962], ["Zr", "4i", 0.34, 0, 0.0304], ["Zr", "4i", 0.4315, 0, 0.8342], ["P", "4i", 0.0628, 0, 0.8526], ["P", "4i", 0.178, 0, 0.1109], ["P", "4i", 0.3693, 0, 0.3406], ["P", "4i", 0.374, 0, 0.6003]]}}, "values": {"formation_energy_eV_per_atom": -1.286, "energy_above_hull_meV_per_atom": 0, "cohesive_energy_eV_per_atom": 6.14, "band_gap_eV": 0.0, "states_at_fermi_level_per_eV_per_atom": 0.53, "unenhanced_sommerfeld_coefficient_mJ_per_K2_per_mol_of_atoms": 1.25, "density_g_per_cm3": 6.16, "volume_Å3_per_atom": 18.7, "magnetic_order": "none", "dimensions_of_bonding": 3, "is_polar": false, "nearest_neighbours_Å": {"Zr–P": 2.59}, "neighbours": {"Zr1": "4 P (2 at 2.62 and 2 at 2.87 Å) and 10 Zr (4 at 3.03, 4 at 3.24 and 2 at 3.63 Å)", "Zr2": "4 P (2 at 2.71 and 2 at 2.78 Å) and 10 Zr (4 at 3.05, 4 at 3.26 and 2 at 3.63 Å)", "Zr3 and Zr6": "5 P at 2.59 to 2.75 Å and 10 Zr at 3.05 to 3.68 Å", "Zr4": "5 P (2 at 2.74, 2 at 2.75 and 1 at 3.02 Å) and 12 Zr at 3.15 to 3.68 Å", "Zr5": "4 P (2 at 2.64, 1 at 2.68 and 1 at 2.89 Å) and 10 Zr at 3.10 to 3.63 Å", "Zr7": "5 P (2 at 2.70, 2 at 2.73 and 1 at 3.11 Å) and 11 Zr at 3.24 to 3.66 Å", "Zr8": "5 P (2 at 2.72, 2 at 2.77 and 1 at 3.33 Å) and 11 Zr (4 at 3.03 to 3.10 and 7 at 3.49 to 3.66 Å)", "P1": "7 Zr at 2.59 to 2.72 Å", "P2 and P4": "9 Zr at 2.64 to 3.33 Å", "P3": "8 Zr at 2.68 to 2.75 Å"}, "lowest_mixture_of_other_formulas": [{"formula": "Zr14P9", "space_group": "Pnnm", "share_of_atoms": 0.804, "formation_energy_eV_per_atom": -1.367, "structure_is_from": "the Materials Project"}, {"formula": "Zr3P", "space_group": "P4_2/n", "share_of_atoms": 0.196, "formation_energy_eV_per_atom": -0.944, "structure_is_from": "the Materials Project"}], "energy_above_that_mixture_meV_per_atom": -2}, "notes_on_the_results": {"notes": ["Through its 4 to 5 P, each Zr shares a face with 0 to 1 Zr, edges with 8 to 12 Zr, and corners with 12 to 15 Zr (Zr–P–Zr 87 to 145°).", "Learned potentials relaxed some other structures of this formula and put them higher, and DFT didn't calculate them. The nearest is in space group P2_1/c, and is estimated to lie about 75 meV per atom higher.", "The relaxed crystal is itself among the listed phases, one from the Materials Project, and the Materials Project or the COD lists a sample in its space group.", "No lower state came from starting with parallel or opposed spins."]}, "run_times": {"relaxation_and_ground_state": ["The learned potential PET-MAD, first guess at the structure, which DFT may not use (22 atoms): 11 s on 4 vCPUs (AMD EPYC).", "r²SCAN single point, 16 runs: from 9 s (22 atoms, 40 k-points, spin-polarised) to 40 s (22 atoms, 80 k-points, spin-polarised, light settings) on 16 vCPUs, summing to 4.4 min.", "r²SCAN relaxation (22 atoms, 90 k-points, 6 steps): 21 s on 16 vCPUs (AMD EPYC).", "r²SCAN single point with band energies (22 atoms, 144 k-points, bands at 168 k-points): 36 s on 16 vCPUs (AMD EPYC).", "Together these used 86 vCPU-minutes."]}}